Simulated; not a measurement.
{"material": "amorphous Hf₅₄Al₄₆ oxynitride with 50% N", "nominal_atomic_percent": {"Al": 19.04, "Hf": 22.35, "N": 29.3, "O": 29.3}, "how_its_cells_were_made": "The learned potential PET-MAD-S 1.6 cooled 6 melts of about 99 atoms (starting temperature 4300 to 4400 K) at 94 to 97 K/ps, with its pressure corrected to DFT's, to 45% of their starting temperature, and then to 300 K in a few ps. VASP, in r²SCAN+rVV10 without spin, then relaxed each glass's atoms and volume at 0 K. Springs kept the hot anions from pairing. So fast a quench leaves more disorder than a real glass has, and the composition may really crystallise or unmix.", "cell": "Number 1 of 6. One cell's values scatter about the glass's.", "atoms_in_the_cell": {"Al": 19, "Hf": 22, "N": 29, "O": 29}, "structure": {"method": "A learned potential's quench, last relaxed in r²SCAN+rVV10 by our DFT code.", "cubic_cell_side_angstrom": 10.543, "positions_angstrom": {"Al": [[6.87, 1.94, 9.79], [1.18, 3.36, 0.77], [5.08, 0.1, 6.66], [3.48, 4.31, 2.92], [2.02, 1.55, 3.39], [0.41, 7.04, 7.57], [6.12, 5.55, 6.74], [2.81, 8.7, 6.74], [2.62, 1.36, 6.2], [1.06, 3.91, 8.16], [4.22, 7.18, 1.72], [4.44, 0.27, 3.69], [9.6, 3.18, 3.03], [6.72, 2.68, 2.81], [5.17, 8.08, 4.6], [7.19, 10.01, 9.1], [8.82, 4.9, 7.88], [1.96, 7.78, 4.02], [9.57, 1.75, 8.85]], "Hf": [[7.75, 7.93, 6.83], [6.75, 9.32, 1.57], [2.17, 9.3, 1.29], [9.79, 8.14, 2.53], [6.82, 5.87, 3.05], [2.95, 5.8, 5.96], [8.17, 4.07, 0.64], [10.52, 5.92, 0.26], [4.34, 3.28, 8.22], [4.42, 1.1, 0.85], [4.97, 3.14, 5.1], [9.92, 5.79, 4.88], [10.5, 9.93, 5.53], [7.49, 0.24, 4.3], [9.98, 9.05, 9.75], [2.65, 6.34, 9.33], [9.76, 0.96, 1.22], [7.37, 6.96, 9.91], [4.43, 9.02, 9.19], [5.1, 4.32, 0.5], [8.58, 2.77, 5.96], [2.0, 1.04, 9.12]], "N": [[9.82, 3.27, 7.75], [3.02, 0.27, 2.41], [6.18, 2.63, 0.99], [5.7, 7.69, 2.77], [9.71, 3.81, 4.74], [1.39, 4.65, 9.96], [0.53, 8.92, 3.93], [6.81, 2.19, 4.7], [8.69, 6.63, 3.52], [2.32, 2.56, 7.65], [6.06, 8.52, 10.34], [6.61, 5.64, 0.9], [3.6, 1.71, 4.6], [8.35, 8.59, 8.6], [3.4, 7.77, 5.22], [3.28, 10.41, 7.2], [4.6, 4.62, 6.62], [0.64, 7.45, 9.38], [5.34, 4.09, 3.21], [8.78, 5.34, 9.66], [9.34, 6.46, 6.82], [3.53, 7.6, 8.0], [3.14, 10.29, 10.27], [0.61, 1.86, 10.37], [1.55, 5.56, 7.41], [0.19, 9.72, 1.06], [5.53, 9.9, 4.98], [10.11, 4.13, 1.46], [5.8, 0.34, 2.41]], "O": [[8.59, 2.29, 10.34], [2.98, 8.0, 2.63], [4.18, 5.04, 9.38], [7.88, 4.09, 2.72], [8.47, 9.21, 5.52], [7.87, 1.08, 8.4], [0.74, 7.03, 1.75], [8.21, 10.31, 0.18], [3.46, 7.72, 0.18], [1.28, 0.87, 5.16], [0.34, 1.81, 2.77], [9.14, 0.97, 5.33], [5.74, 0.53, 9.83], [0.06, 0.19, 8.51], [6.26, 6.82, 5.43], [8.88, 7.68, 0.61], [2.5, 3.08, 2.09], [5.13, 1.88, 6.95], [0.98, 8.54, 6.72], [8.4, 1.73, 2.63], [3.03, 4.38, 4.57], [3.62, 2.45, 10.09], [6.63, 6.57, 8.05], [6.01, 9.53, 7.72], [8.32, 9.59, 2.82], [7.49, 4.41, 6.72], [6.16, 3.46, 9.18], [1.27, 6.27, 4.6], [3.7, 5.49, 1.62]]}}, "density": {"method": "The volume that VASP's r²SCAN+rVV10 gave after the learned potential's quench.", "known_error": "It was 4% from the measured density (root mean square) in 45 oxide glasses and dense films.", "g_per_cm3": 7.52}, "thermal_conductivity": {"method": "Calculated by the harmonic theory of Allen and Feldman, in r²SCAN+rVV10 without spin, by our plane-wave PAW DFT code. That relaxed the cell's atoms again at its volume, to 0.003 eV/Å, and found its force constants by perturbation theory, at 500 eV and Γ. They were interpolated to 4×4×4 wavevectors, with the long-ranged forces of the Born charges. A mode's diffusivity sums its couplings to the others by the heat flux, and we gave that sum's delta function a Gaussian's standard deviation of 1.4 meV, which is four spacings of the lower half of the modes. The modes have Bose–Einstein statistics, and the structure is frozen at every temperature. Anharmonicity, the long free paths of sound waves, any electrons' heat and a film's interfaces are left out.", "known_error": "It usually reads low, and it failed its check on films. For about 55 bulk oxide glasses at room temperature, it gave a median 0.8 of the measured value, and 0.65 to 1.1 for eight in ten. About a quarter of those were measured as diffusivities, which we multiplied by our own heat capacities. For 19 oxide and nitride films the median was 0.8 too, but that range was 0.5 to 1.6, and it predicted the changes between one laboratory's films no better than assuming none. In–Zn and In–Ga–Zn oxides read 0.45 to 0.75, and no oxide of Hf or Zr could be checked. Other temperatures are nearly unchecked, and the cold values can be much lower still, as Si₃N₄'s was at 100 K.", "at_300_k_w_per_m_k": 0.779, "along_x_y_and_z_at_300_k_w_per_m_k": [0.802, 0.81, 0.724], "by_temperature_w_per_m_k": {"100 K": 0.335, "150 K": 0.486, "200 K": 0.611, "250 K": 0.707, "300 K": 0.779, "400 K": 0.873, "500 K": 0.927, "600 K": 0.96}}, "dielectric_response": {"method": "Perturbation theory in r²SCAN+rVV10 by our DFT code, on a shifted 2×2×2 mesh, with the ions' part from the harmonic modes at Γ. One soft mode can dominate that part in a cell.", "known_error": "These weren't themselves checked against measurements. In 356 oxide cells both constants were a median 2% above those of a method in VASP, whose static constant erred by about 25% against measured oxides. That one was 1.6 to 1.8 times too high for five of nine films with much La or Zr, and only 0.4 to 0.6 of the four highest measured constants, those of Nb₂O₅, SrTa₂O₆, LaLuO₃ and a bismuth borate.", "electronic_dielectric_constant": 5.01, "static_dielectric_constant": 19.1, "mean_born_charges_e": {"Al": 2.86, "Hf": 4.68, "N": -2.95, "O": -2.47}}, "run_times": ["r²SCAN+rVV10 relaxation, perturbation theory with a field and Allen–Feldman sums in our DFT code (99 atoms): 655 s on 16 vCPUs (AMD EPYC)."]}